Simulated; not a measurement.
{"formula": "SrTa2O6", "space_group": "C2/m", "property": "lattice thermal conductivity", "of": {"temperature_K": 600}, "method": {"name": "the phonons' Boltzmann equation with three-phonon, four-phonon and isotope scattering, and wave-like tunnelling between branches, on forces from r²SCAN", "program": "The DFT code, phono3py 4.13 and FourPhonon 1.3, with our own scripts for the force constants", "known_error": "In our test of r²SCAN near 300 K on 44 crystals that are bonded in three dimensions, it lay typically 13% above single crystals' measured values and 50% above polycrystals', and one in ten was off by a factor of 2."}, "notes": ["The crystal is taken as perfectly ordered, and any mixing of its elements on one kind of site, as in a solid solution, would usually lower the conductivity, and greatly if their masses differ widely.", "The conductivity is a mean over directions, for the perfect lattice as it is at 0 K, whether or not that survives to this temperature.", "The force constants were fitted to the forces in 158 randomly displaced supercells, with Born charges found by perturbation theory with r²SCAN.", "The strongest bonds set the cubic forces' share, which says little of a loosely held atom.", "The carriers' medians are weighted by the heat that each mode carries, and that of the free path needn't be the product of the other two. These medians follow whichever modes still carry the heat, so more scattering can raise them.", "The carriers' speed along a direction is only its part that way, and the figures that name no direction are of the mean.", "Branches are counted from the lowest at each wavevector.", "The phonons' mesh has 1,050 wavevectors, and a listed mode's share of the heat is that of all its equivalent wavevectors together. The modes nearest Γ also stand for the longer waves that the mesh misses, so their shares, and those of the lowest frequencies, depend on the mesh.", "Tunnelling between branches is in the conductivity, and is left out of the shares of the heat and of the medians.", "The grains' walls are taken to scatter every phonon. The values by axis within one grain have the bulk crystal's tunnelling.", "Wavevectors q are in the reciprocal axes of the conventional cell.", "The values leave out spin–orbit coupling.", "The remaining notes are on the crystal's structure and ground state.", "In a wide-gap oxide of Ti, V, Nb, Ta, Mo or W, the gap in r²SCAN is typically 0 to 15% below the measured edge of absorption, by our tests."], "structure": {"cell": {"a": 9.982, "b": 3.864, "c": 7.558, "beta": 114.86}, "sites": [["Sr", "2a", 0, 0, 0], ["Ta", "4i", 0.1762, 0, 0.6171], ["O", "4i", 0.0129, 0, 0.6752], ["O", "4i", 0.3005, 0, 0.4363], ["O", "4i", 0.3258, 0, 0.8604]], "relaxed_in": "r²SCAN", "starting_structure": "a calculated one from the Alexandria database"}, "values": {"conductivity_W_per_m_K": 3.7, "conductivity_by_axis_W_per_m_K": {"a": 3.1, "b": 5.3, "c": 2.2}, "principal_conductivities_W_per_m_K": [2.2, 3.4, 5.3], "isotopically_pure_conductivity_W_per_m_K": 3.7, "conductivity_in_100_nm_grains_W_per_m_K": 2.8, "conductivity_by_axis_within_one_100_nm_grain_W_per_m_K": {"a": 2.2, "b": 4.3, "c": 1.7}, "frequency_below_which_heat_is_carried_in_100_nm_grains_cm-1": {"50%": 76, "90%": 464}, "percent_of_heat_by_the_lowest_three_branches_in_100_nm_grains": 61, "lattice_thermal_diffusivity_mm2_per_s": 1.4, "isochoric_heat_capacity_MJ_per_m3_K": 2.59, "heat_carriers": {"median_free_path_nm": 15, "median_speed_km_per_s": 2.5, "median_lifetime_ps": 5.6, "percent_of_heat_capacity_that_carries_half_the_heat": 1.3}, "heat_carriers_along_the_best_direction": {"median_speed_km_per_s": 2.2, "median_lifetime_ps": 4.4, "percent_of_heat_capacity_that_carries_half_the_heat": 1.4}, "heat_carriers_along_the_worst_direction": {"median_speed_km_per_s": 1.7, "median_lifetime_ps": 6.5, "percent_of_heat_capacity_that_carries_half_the_heat": 0.58}, "frequency_below_which_heat_is_carried_cm-1": {"50%": 59, "90%": 363}, "percent_of_heat_by_frequency_cm-1": {"0 to 100": 70, "100 to 200": 15, "200 to 300": 3, "300 to 400": 3, "400 to 500": 2, "500 to 600": 2, "600 to 700": 2, "over 700": 4}, "percent_of_heat_by_branch": {"1": 25, "2": 24, "3": 21, "4": 3, "5": 3, "6": 3, "7 to 27": 21}, "modes_that_carry_the_most_heat": [{"branch": 1, "at": "q = (1/5, 0, −1/7)", "equivalent_wavevectors": 2, "frequency_cm-1": 18, "speed_km_per_s": 2.2, "lifetime_ps": 180, "percent_of_heat": 3.1}, {"branch": 1, "at": "q = (0, 1/15, 0)", "equivalent_wavevectors": 2, "frequency_cm-1": 13, "speed_km_per_s": 2.3, "lifetime_ps": 160, "percent_of_heat": 2.3}, {"branch": 2, "at": "q = (1/5, 0, 0)", "equivalent_wavevectors": 2, "frequency_cm-1": 22, "speed_km_per_s": 2.9, "lifetime_ps": 73, "percent_of_heat": 2.2}, {"branch": 2, "at": "q = (0, 1/15, 0)", "equivalent_wavevectors": 2, "frequency_cm-1": 18, "speed_km_per_s": 3.1, "lifetime_ps": 81, "percent_of_heat": 2.2}, {"branch": 3, "at": "q = (1/5, 1/15, −1/7)", "equivalent_wavevectors": 4, "frequency_cm-1": 45, "speed_km_per_s": 4.8, "lifetime_ps": 16, "percent_of_heat": 2.2}, {"branch": 3, "at": "q = (0, 1/15, 0)", "equivalent_wavevectors": 2, "frequency_cm-1": 35, "speed_km_per_s": 6.0, "lifetime_ps": 18, "percent_of_heat": 1.9}, {"branch": 3, "at": "q = (1/5, 1/15, 0)", "equivalent_wavevectors": 4, "frequency_cm-1": 51, "speed_km_per_s": 5.3, "lifetime_ps": 10, "percent_of_heat": 1.7}, {"branch": 1, "at": "q = (1/5, 1/15, −1/7)", "equivalent_wavevectors": 4, "frequency_cm-1": 25, "speed_km_per_s": 2.8, "lifetime_ps": 36, "percent_of_heat": 1.6}], "heat_capacity_weighted_anharmonic_linewidth_percent_of_frequency": 3.9, "cubic_forces_at_classical_thermal_displacements_percent_of_harmonic": 20, "four_phonon_percent_of_heat_carrying_phonons_scattering": 10, "tunnelling_percent_of_conductivity": 9}, "ground_state": {"method": "r²SCAN", "program": "dft", "energy_above_hull_meV_per_atom": 54, "magnetic_order": "none"}, "notes_on_the_results": {"notes": ["The direction of the lowest principal value lies 5° from c.", "The conductivity would be 11% higher without four-phonon scattering, and 1% lower in the relaxation-time approximation.", "Our own correction for the longest sound waves, which phono3py's mesh samples poorly, gives 11% of the conductivity.", "Tunnelling isn't calculated again for the mean values without four-phonon scattering, with one isotope of each element and in grains, but is held at 0.34 W/(m K).", "By the fitted force constants, the lowest optical mode at Γ is 106 cm⁻¹, moving the atoms mostly along b, with 75% of its kinetic energy on Sr and 20% on Ta; and the lowest mode of the waves that double the cell, at q = (0, 0, 1/2), is 48 cm⁻¹, moving the atoms mostly along b, with 86% of its kinetic energy on Ta and 14% on O.", "A separate calculation of its harmonic spectrum, by frozen waves, found no imaginary mode at its own wavevectors.", "The remaining notes are on the crystal's structure and ground state.", "The crystal lies 54 meV per atom above another structure of this formula, a measured one (COD 1534928) in space group Pnma."]}, "run_times": {"this_property": ["Drawing of randomly displaced supercells: 1 s on 4 vCPUs (Intel Xeon).", "r²SCAN single point, 160 runs: from 9 s (27 atoms, 2×2×2 k-mesh) to 28 s (45 atoms, 8 k-points) on 4 vCPUs (AMD EPYC), summing to 51 min.", "r²SCAN single point, 2 runs (45 atoms, 12 k-points): 16 to 21 s each on 16 vCPUs (Intel Xeon).", "r²SCAN DFPT permittivity and Born charges with their ground state (9 atoms, 72 k-points, further k-points of its own for the field's response): 8 s on 16 vCPUs (AMD EPYC).", "phono3py and FourPhonon, phonon Boltzmann transport with three-phonon scattering and randomly sampled four-phonon processes, after a fit of force constants to given forces (9 atoms, 1,050 three-phonon q-points): 5.2 min on 16 vCPUs (AMD EPYC).", "Together these used 5.0 vCPU-hours."]}}